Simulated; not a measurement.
{"formula": "LaFeNi2", "space_group": "P6_3/mmc", "property": "relaxed structure and formation energy", "method": {"name": "r²SCAN", "program": "dft", "known_error": "On magnetic metals in our tests, it missed measured formation enthalpies by 0.08 eV per atom and volumes by 2% on average. Its competing phases and elements may have used any of our builds. Put on one zero, their energies agreed within 0.13 meV per atom in nine of ten, but about one magnetic run in fifty ended in another state."}, "notes": ["A learned potential took the relaxation's first steps, and DFT finished it. No distortion of lower symmetry was looked for, except any that an order of spins or orbitals brings, so the crystal may be unstable against one.", "The hull is built from a list of measured and predicted phases of these elements, in the same method. Most of those were relaxed by a learned potential and then loosely by DFT, which in a few left the potential's cell as it was.", "In our tests the cohesive energies of 22 transition metals missed by 0.4 eV per atom on average, and a compound carries its elements' errors in proportion.", "The states at the Fermi level are averaged over about 0.1 eV.", "Our list of phases has no other structure of this formula, so none was compared.", "r²SCAN puts the magnetic metals Cr, Fe and Co too low in energy beside many of their compounds, so one that has been made can seem unstable, most of all where that element is among its competing phases. In our tests, the formation energies of CoSb, Co₂P, Zr₂Co, HfCo₂, FeGe, FeSi and Cr₃Si lay about 0.1 to 0.2 eV per atom above measured ones, but those of Pt's alloys with Cr or Fe (CrPt₃, FePt, FePt₃ and Fe₃Pt) lay about as far below.", "r²SCAN can give a metal moments that are too large, or that the real one lacks, and can choose the wrong order."], "structure": {"cell": {"a": 4.11, "c": 9.78}, "sites": [["La", "2c", "1/3", "2/3", 0.25], ["Fe", "2a", 0, 0, 0], ["Ni", "4f", "1/3", "2/3", 0.5387]], "relaxed_in": "r²SCAN", "before_relaxation": {"source": "a calculated one from the Alexandria database", "space_group": "P6_3/mmc", "cell": {"a": 4.125, "c": 9.758}, "sites": [["La", "2c", "1/3", "2/3", 0.25], ["Fe", "2a", 0, 0, 0], ["Ni", "4f", "1/3", "2/3", 0.5405]]}}, "values": {"formation_energy_eV_per_atom": -0.168, "energy_above_hull_meV_per_atom": 43, "cohesive_energy_eV_per_atom": 4.64, "band_gap_eV": 0.0, "states_at_fermi_level_per_eV_per_atom": 0.73, "unenhanced_sommerfeld_coefficient_mJ_per_K2_per_mol_of_atoms": 1.73, "density_g_per_cm3": 7.25, "volume_Å3_per_atom": 17.89, "magnetic_order": "antiferromagnetic", "kind_of_order_is_decided_in_this_method": true, "net_moment_μB_per_formula_unit": 0.0, "dimensions_of_bonding": 3, "is_polar": false, "nearest_neighbours_Å": {"Fe–Ni": 2.4, "La–Ni": 2.82}, "neighbours": {"La": "8 Ni (2 at 2.82 and 6 at 3.15 Å) and 6 Fe at 3.41 Å", "Fe": "6 Ni at 2.40 Å and 6 La at 3.41 Å [icosahedron]", "Ni": "3 Fe at 2.40 Å, 3 Ni at 2.49 Å and 4 La (1 at 2.82 and 3 at 3.15 Å)"}, "lowest_mixture_of_other_formulas": [{"formula": "La7Ni16", "space_group": "I-42m", "share_of_atoms": 0.559, "formation_energy_eV_per_atom": -0.278, "structure_is_from": "the Materials Project"}, {"formula": "Fe8Ni", "space_group": "I4/mmm", "share_of_atoms": 0.281, "formation_energy_eV_per_atom": -0.044, "structure_is_from": "Alexandria"}, {"formula": "LaNi", "space_group": "Cmcm", "share_of_atoms": 0.16, "formation_energy_eV_per_atom": -0.264, "structure_is_from": "the Materials Project"}], "energy_above_that_mixture_meV_per_atom": 43}, "notes_on_the_results": {"notes": ["The formation energy is relative to double hcp La, ferromagnetic bcc Fe and ferromagnetic fcc Ni."]}, "run_times": {"relaxation_and_ground_state": ["The learned potential PET-OMat, first guess at the structure, which DFT may not use (8 atoms): 8 s on 4 vCPUs (AMD EPYC).", "r²SCAN single point, 9 runs: from 9 s (8 atoms, 108 k-points, spin-polarised) to 61 s (16 atoms, 162 k-points, spin-polarised, light settings) on 4 vCPUs (Intel Xeon), summing to 3.7 min.", "r²SCAN single point, 6 runs (spin-polarised): from 8 s to 34 s (both of those: 16 atoms, 200 k-points, light settings) on 16 vCPUs, summing to 2.1 min.", "r²SCAN relaxation, 3 runs (8 atoms, spin-polarised): from 11 s (720 k-points, 4 steps) to 20 s (324 k-points, 5 steps) on 16 vCPUs (Intel Xeon), summing to 45 s.", "r²SCAN single point with band energies (8 atoms, 720 k-points, bands at 206 k-points, spin-polarised): 20 s on 16 vCPUs (Intel Xeon).", "Together these used 67 vCPU-minutes."]}}